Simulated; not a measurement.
{"formula": "BaCaMo2O8", "space_group": "I-4m2", "property": "band gap", "method": {"name": "HSE06, without phonons or spin–orbit coupling, but for the values that name the coupling", "program": "our DFT code"}, "notes": ["Coordinates of k are in the reciprocal axes of the conventional cell."], "structure": {"cell": {"a": 7.733, "c": 6.872}, "sites": [["Ba", "2a", 0, 0, 0], ["Ca", "2c", 0, 0.5, 0.25], ["Mo", "2b", 0, 0, 0.5], ["Mo", "2d", 0, 0.5, 0.75], ["O", "8i", 0.1852, 0, 0.6524], ["O", "8i", 0.3255, 0, 0.0848]], "relaxed_in": "r²SCAN", "starting_structure": "a calculated one from the Alexandria database"}, "values": {"band_gap_eV": 5.33, "gap_type": "indirect", "valence_top_at": "zone-boundary point k = (0.5, 0, 0.5)", "conduction_bottom_at": "Γ", "least_direct_gap_eV": 5.39, "least_direct_gap_at": "Γ", "band_gap_with_spin_orbit_eV": 5.31}, "ground_state": {"method": "r²SCAN", "program": "our DFT code", "energy_above_hull_meV_per_atom": 84, "band_gap_eV": 4.26, "magnetic_order": "none"}, "repeats": [{"of": "relaxation and ground state", "report": ["VASP relaxed BaCaMo₂O₈ again in r²SCAN, from our DFT code's structure but with its own starting spins, with VASP's own PAW files and energies of the elements. Our DFT code's values are in brackets.", "It has space group I-4m2, with a = 7.734 Å (7.733 Å), c = 6.873 Å (6.872 Å), and no atom shifted by more than 0.001 Å within the cell.", "Formation energy: −2.683 eV per atom (−2.674).", "Volume: 17.13 Å³ per atom (17.12).", "Gap in HSE06: 5.31 eV (5.33).", "Gap in r²SCAN: 4.24 eV (4.26).", "For the gap, VASP ran HSE06 on a coarse k-mesh. Its gap is corrected by the change in our DFT code's from that mesh to the ground state's, which is under 0.01 eV."], "run_times": {"this_calculation": ["The learned potential PET-OMat, finite-difference Hessian to precondition DFT's relaxation (12 atoms): 8 s on 4 vCPUs (AMD EPYC).", "Our DFT code, HSE06 single point with band energies (12 atoms, 3×3×3 k-mesh, bands at 2 k-points): 13 s on 16 vCPUs (AMD EPYC)."]}}, {"of": "a study of the band edges with spin–orbit coupling", "report": ["VASP calculated the crystal again in r²SCAN with spin–orbit coupling, self-consistently and with no atom moved. VASP's levels were taken at the k-points of our DFT code's edges. The bands without the coupling are our DFT code's, and so is the finding of which levels have opposed spins.", "Band gap with the coupling: 4.23 eV, indirect, from a point near k = (0, 0, 0.39) to Γ. At the conduction edge's k-point the direct gap is only 75 meV wider. Here k is in the reciprocal axes of the conventional cell.", "Without the coupling, neither edge is a threefold level that lies clear of the other bands, so no split-off energy is given.", "Spins at the valence edge: the band's two branches lie within 1 meV of each other. The edge is a valley away from the k-points at which time reversal makes them meet, so it has no linear coefficient.", "Spins at the conduction edge: the band's two branches lie within 1 meV of each other. Near Γ they have no splitting that is linear in k, or one with a coefficient under 0.05 eV Å."]}], "notes_on_the_results": {"notes": ["The gap with spin–orbit coupling is HSE06's, less the 0.02 eV that the coupling takes from the gap in r²SCAN on this structure."], "on_the_method": {"known_error": "In our tests on 35 oxides of early transition metals to which it gave over 4 eV, HSE06's gap was always wider than the measured one, mostly an edge of absorption, by 1.0 eV on average."}}, "run_times": {"this_property": ["Our DFT code, HSE06 single point with band energies (12 atoms, 3×3×3 k-mesh, bands at 4 k-points): 12 s on 16 vCPUs (AMD EPYC).", "Our DFT code, r²SCAN+SOC single point with band energies (12 atoms, 45 k-points, with a search for the band edges over many further k-points): 25 s on 16 vCPUs (AMD EPYC).", "Together these used 9.9 vCPU-minutes.", "Of these, the runs added for a study of the band edges with spin–orbit coupling (methods run: r²SCAN+SOC) used 6.7 vCPU-minutes.", "A calculation may also rest on runs that weren't added for it."]}}